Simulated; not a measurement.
{"formula": "Y4GeSe2S", "space_group": "P2/m", "property": "Bader charges", "method": {"name": "r²SCAN, with Bader's analysis of the density", "program": "our DFT code", "known_error": "In our tests on over 100 crystals, our DFT code's and VASP's mean charges of an element differed by 0.01 e in the median, and by about 0.3 e at most, in perchlorates, where our DFT code's match a calculation with all the electrons."}, "notes": ["A Bader charge is not an oxidation state: in a salt it's usually smaller, and in an alloy it also counts how the atoms share the space.", "Our own script averages the atoms' charges, and gives any maximum of the density on a bond between two like atoms of a non-metal or metalloid to those atoms.", "Electrons between the atoms, as in an electride, count as an atom's unless the density has a maximum there."], "values": {"mean_charges_e": {"Y": 1.74, "Ge": -2.19, "Se": -1.55, "S": -1.68}, "mean_basin_volumes_Å3": {"Y": 15.9, "Ge": 33.3, "Se": 32.3, "S": 28.5}}, "structure": {"cell": {"a": 6.999, "b": 4.058, "c": 7.094, "beta": 109.32}, "sites": [["Y", "2m", 0.2545, 0, 0.7673], ["Y", "2n", 0.2435, 0.5, 0.2353], ["Ge", "1a", 0, 0, 0], ["Se", "1f", 0, 0.5, 0.5], ["Se", "1g", 0.5, 0, 0.5], ["S", "1e", 0.5, 0.5, 0]], "relaxed_in": "r²SCAN", "starting_structure": "a calculated one from the Alexandria database"}, "ground_state": {"method": "r²SCAN", "program": "our DFT code", "energy_above_hull_meV_per_atom": 8, "magnetic_order": "none"}, "run_times": {"this_property": ["Our DFT code, r²SCAN single point with Bader charges (8 atoms, 432 k-points): 13 s on 16 vCPUs (AMD EPYC)."]}}